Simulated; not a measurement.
{"formula": "ZnGaAsS", "space_group": "R3m", "property": "point defect", "of": {"defect": "N on S's site"}, "method": {"name": "r²SCAN supercell at one k-point, searched from several starting structures in PBEsol, corrected for its size, and set against HSE06's band edges", "program": "VASP 6.6.1, with our DFT code for the band edges and the permittivity, and pydefect 0.10.1 for the correction", "known_error": "Twenty-four acceptors' levels were 0.26 eV from measured ones on average, and mostly too deep; formation energies were 0.5 eV off for Schottky and Frenkel pairs, nearly all in halides, and a like calculation of neutral oxygen vacancies was 0.8 eV off."}, "notes": ["Charges from +1 to −1 were calculated, in a supercell of 48 atoms whose images lie 10.4 Å apart. There, at one mean-value k-point, away from Γ, VASP relaxed ten defect structures with PBEsol, and then, with r²SCAN, the best at each charge that the defect held. A relaxation stops, often at its first step in the second functional, once it is predicted to gain under 4 meV more in the first or 8 meV in the second, and that gain is counted. One that runs out of steps may have up to 50 meV left. The size correction (after Kumagai and Oba) uses a static permittivity of 10.7 to 11.1 by axis.", "Only the nearest neighbours are listed, so longer bonds may be left out.", "The remaining notes are on the crystal's structure and ground state.", "The gap in r²SCAN is typically 20 to 30% too narrow, by our tests."], "caution": "Some of these results are doubtful; see the notes after them.", "values": {"host_band_gap_eV": 1.92, "stable_charges": [0, -1], "transition_levels": [{"charges": "0/-1", "above_valence_band_eV": 0.04, "below_conduction_band_eV": 1.87, "kind": "shallow acceptor"}], "formation_energy_with_fermi_level_at_valence_band_top_eV": {"0": 1.72, "-1": 1.76}, "formation_energy_with_fermi_level_in_mid_gap_eV": 0.8, "growth_for_these_energies": {"favours_the_defect": "most", "chemical_potentials_from_elements_at_0_K_eV": {"N": -1.03, "S": -1.96}, "in_equilibrium_with": ["the phases into which the crystal would decompose, in its place", "N₂ gas at 1000 K and 1 bar", "elemental Zn", "solid ZnS from the Materials Project"]}}, "structure": {"cell": {"a": 3.922, "c": 19.163}, "sites": [["Zn", "3a", 0, 0, 0], ["Ga", "3a", 0, 0, 0.4974], ["As", "3a", 0, 0, 0.8732], ["S", "3a", 0, 0, 0.3748]], "relaxed_in": "r²SCAN", "starting_structure": "a calculated one, made by putting other elements into a structure from the Materials Project or the Crystallography Open Database and relaxing it with the learned potential PET-OMat"}, "ground_state": {"method": "r²SCAN", "program": "our DFT code", "energy_above_hull_meV_per_atom": 40, "magnetic_order": "none"}, "notes_on_the_results": {"notes": ["Aligned by the mean electrostatic potential, HSE06's valence-band top lies 0.21 eV below r²SCAN's, and its conduction-band bottom 0.22 eV above r²SCAN's, whose gap is 1.48 eV with the supercell's settings. Unless it is said below, a deep level stays put while those edges move, so its depth changes by that edge's shift.", "The level (0/−1) is shallow: no deeper state of its hole was found by a search that began in PBEsol, and a hydrogen-like model with a calculated band mass of 0.39 free-electron masses binds it by roughly 0.045 eV.", "At a charge of −1, it has 1 Ga at 1.95 Å and 3 Zn at 2.01 Å, where S had 1 Ga at 2.35 Å and 3 Zn at 2.40 Å.", "These energies put the crystal 40 meV per atom above its competing phases of other formulas, so it is taken as level with them, which narrows the chemical potentials' range or fixes them.", "With the Fermi level at the valence-band top, the formation energy is 3.68 eV at a charge of +1. By these runs that charge is never stable, and in a larger cell the defect may not keep it.", "N₂ is taken as no richer than at 1000 K and 1 bar, and all else is at 0 K. With the Fermi level less than 0.16 eV below the conduction-band bottom its energy is below zero, so it would form until it had pushed the Fermi level back."]}, "run_times": {"this_property": ["Our DFT code, r²SCAN single point (4 atoms, 108 k-points): 7 s on 4 vCPUs (Intel Xeon).", "Our DFT code, HSE06 single point with band energies (4 atoms, 196 k-points, bands at 1 k-point): 32 s on 16 vCPUs (AMD EPYC).", "Our DFT code, r²SCAN single point with band energies (4 atoms, 256 k-points, bands at 4 k-points): 6 s on 4 vCPUs (AMD EPYC).", "Our DFT code, r²SCAN DFPT Γ-point phonons, permittivity and Born charges with their ground state (4 atoms, 256 k-points, 864-point k-mesh for the density and further k-points of its own for the field's response): 91 s on 4 vCPUs (AMD EPYC).", "pydefect, finite-size charge corrections, 9 runs: 2 to 3 s each on 4 vCPUs (AMD EPYC), summing to 25 s.", "Its runs, timed or not, include those on the perfect crystal, and any on an element, but not those behind its hull of competing phases."]}}